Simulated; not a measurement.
{"formula": "YNiRu2C", "space_group": "P4/mmm", "property": "relaxed structure and formation energy", "method": {"name": "r²SCAN", "program": "dft", "known_error": "On magnetic metals in our tests, it missed measured formation enthalpies by 0.08 eV per atom and volumes by 2% on average. Its competing phases and elements may have used any of our builds. Put on one zero, their energies agreed within 0.13 meV per atom in nine of ten, but about one magnetic run in fifty ended in another state."}, "notes": ["A learned potential took the relaxation's first steps, and DFT finished it. No distortion of lower symmetry was looked for, except any that an order of spins or orbitals brings, so the crystal may be unstable against one.", "The hull is built from a list of measured and predicted phases of these elements, in the same method. Most of those were relaxed by a learned potential and then loosely by DFT, which in a few left the potential's cell as it was.", "In our tests the cohesive energies of 22 transition metals missed by 0.4 eV per atom on average, and a compound carries its elements' errors in proportion.", "The states at the Fermi level are averaged over about 0.1 eV.", "Our list of phases has no other structure of this formula, so none was compared.", "r²SCAN can give a metal moments that are too large, or that the real one lacks, and can choose the wrong order."], "structure": {"cell": {"a": 4.153, "c": 3.929}, "sites": [["Y", "1a", 0, 0, 0], ["Ni", "1c", 0.5, 0.5, 0], ["Ru", "2e", 0, 0.5, 0.5], ["C", "1d", 0.5, 0.5, 0.5]], "relaxed_in": "r²SCAN", "before_relaxation": {"source": "a calculated one from the Alexandria database", "space_group": "P4/mmm", "cell": {"a": 4.175, "c": 3.966}, "sites": [["Y", "1a", 0, 0, 0], ["Ni", "1c", 0.5, 0.5, 0], ["Ru", "2e", 0, 0.5, 0.5], ["C", "1d", 0.5, 0.5, 0.5]]}}, "values": {"formation_energy_eV_per_atom": -0.214, "energy_above_hull_meV_per_atom": 72, "cohesive_energy_eV_per_atom": 6.01, "band_gap_eV": 0.0, "states_at_fermi_level_per_eV_per_atom": 0.32, "unenhanced_sommerfeld_coefficient_mJ_per_K2_per_mol_of_atoms": 0.75, "density_g_per_cm3": 8.86, "volume_Å3_per_atom": 13.55, "magnetic_order": "ferromagnetic", "kind_of_order_is_decided_in_this_method": true, "net_moment_μB_per_formula_unit": 1.02, "dimensions_of_bonding": 3, "is_polar": false, "nearest_neighbours_Å": {"Ni–C": 1.96, "Ru–C": 2.08, "Y–Ru": 2.86}, "neighbours": {"Y": "8 Ru at 2.86 Å and 4 Ni at 2.94 Å [cuboctahedron]", "Ni": "2 C at 1.96 Å (180° apart), 8 Ru at 2.86 Å and 4 Y at 2.94 Å", "Ru": "2 C at 2.08 Å (180° apart), 4 Y at 2.86 Å, 4 Ni at 2.86 Å and 4 Ru at 2.94 Å", "C": "2 Ni at 1.96 Å and 4 Ru at 2.08 Å [CNi₂Ru₄ octahedron]"}, "shortest_distances_of_other_pairs_Å": {"Y–Y": 3.93, "Ni–Ni": 3.93}, "lowest_mixture_of_other_formulas": [{"formula": "YNiC2", "space_group": "Amm2", "share_of_atoms": 0.308, "formation_energy_eV_per_atom": -0.437, "structure_is_from": "the Materials Project"}, {"formula": "Y2NiRu3", "space_group": "R-3m", "share_of_atoms": 0.277, "formation_energy_eV_per_atom": -0.343, "structure_is_from": "the Materials Project"}, {"formula": "Ru", "share_of_atoms": 0.262}, {"formula": "Y2Ni5C3", "space_group": "P4/mbm", "share_of_atoms": 0.154, "formation_energy_eV_per_atom": -0.368, "structure_is_by_analogy": true}], "energy_above_that_mixture_meV_per_atom": 72}, "notes_on_the_results": {"notes": ["The formation energy is relative to hcp Y (ferromagnetic in r²SCAN, unlike the real metal; the moments lower that metal by about 40 meV per Y atom), ferromagnetic fcc Ni, hcp Ru and graphite."]}, "run_times": {"relaxation_and_ground_state": ["The learned potential PET-OMat, first guess at the structure, which DFT may not use (5 atoms): 7 s on 4 vCPUs (Intel Xeon).", "r²SCAN single point, 10 runs: from 6 s (5 atoms, 128 k-points, spin-polarised) to 34 s (10 atoms, 216 k-points, spin-polarised, light settings) on 4 vCPUs, summing to 2.5 min.", "r²SCAN single point, 2 runs (spin-polarised): 11 s (10 atoms, 9×9×9 k-mesh) and 18 s (20 atoms, 108 k-points, light settings) on 16 vCPUs (AMD EPYC).", "r²SCAN relaxation (5 atoms, 588 k-points, spin-polarised, 4 steps): 16 s on 4 vCPUs (Intel Xeon).", "r²SCAN relaxation (10 atoms, 9×9×9 k-mesh, spin-polarised, 4 steps): 25 s on 16 vCPUs (Intel Xeon).", "r²SCAN single point, 3 runs (10 atoms, 216 k-points, spin-polarised, light settings): 45 to 62 s each on 4 vCPUs, summing to 2.6 min.", "r²SCAN single point with band energies (5 atoms, 1,458 k-points, bands at 291 k-points, spin-polarised): 10 s on 16 vCPUs (AMD EPYC).", "Together these used 39 vCPU-minutes."]}}